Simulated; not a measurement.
{"formula": "Ti3Fe2Al3", "space_group": "P-62m", "property": "magnetocrystalline anisotropy and orbital moments", "method": {"name": "r²SCAN with spin–orbit coupling, in the projected form, by second variation, summed by tetrahedra, without the spins' canting", "program": "dft", "known_error": "On 20 ferromagnetic metals in our tests, given their measured structures and orders, it had the measured easy direction for 16 and the anisotropy constant within a factor of two for 10, but another order can reverse its sign. r²SCAN has no unique form for spins that can tilt. On 60 random magnets with small cells, in the DFT code but with smearing, older PAW data and coarser k-meshes, the spin–orbit part in its multicollinear form, which we trust less, differed from the projected form's by a median of 21%, and had the other sign for 6."}, "notes": ["The anisotropy is for 0 K, and includes the dipolar energy. We haven't tested the orbital moments against measurements.", "The remaining notes are on the crystal's structure and ground state.", "r²SCAN puts the magnetic metals Cr, Fe and Co too low in energy beside many of their compounds, so one that has been made can seem unstable, most of all where that element is among its competing phases.", "r²SCAN can give a metal moments that are too large, or that the real one lacks, and can choose the wrong order."], "caution": "The crystal's structure or ground state is in some doubt; see the notes after the results.", "values": {"anisotropy_constant_MJ_per_m3": -0.47, "anisotropy_energy_meV_per_magnetic_atom": -0.18, "easy_plane_at_right_angles_to": "c", "direction_is_clear_of_the_k_point_error": true, "spin_magnetisation_T": 0.17, "orbital_moments_μB": {"spins along c": {"Ti": -0.013, "Fe": 0.051}, "spins along a": {"Ti": -0.011, "Fe": 0.053}}}, "structure": {"cell": {"a": 6.747, "c": 3.046}, "sites": [["Ti", "3f", 0.4219, 0, 0], ["Fe", "2d", "1/3", "2/3", 0.5], ["Al", "3g", 0.7661, 0, 0.5]], "relaxed_in": "r²SCAN", "starting_structure": "a calculated one from the Alexandria database"}, "ground_state": {"method": "r²SCAN", "program": "dft", "energy_above_hull_meV_per_atom": 94, "magnetic_order": "ferrimagnetic", "kind_of_order_is_decided_in_this_method": false}, "notes_on_the_results": {"notes": ["Spin–orbit coupling is added to the collinear state by second variation. In r²SCAN the spin moments within atomic spheres are Ti −0.52, Fe 1.90, Al 0.04 μB. The magnetic atoms are taken to be those of Fe.", "The spins lie in the plane at right angles to c. Along c they cost 0.177 meV per magnetic atom more, so K = −0.47 MJ/m³, to within about 0.03 from the k-points and how they are summed.", "In meV per magnetic atom, the energy along a less that along c is made of −0.159 from spin–orbit coupling in second variation with smearing, −0.026 from removing the smearing and +0.008 from the dipolar fields between the atoms (without a sample's shape). Half the change in each element's spin–orbit energy is Ti +0.005, Fe −0.162, Al +0.004. That splits what two elements cause together equally between them, and would add up to the first part if second order were exact.", "Orbital moments are means over a site's atoms, projected on orthogonalised (Löwdin) atomic orbitals, in second variation, and positive where parallel to the atom's spin.", "The anisotropy field 2|K|/M would be 6.9 T, but no field, magnetic hardness or energy product is given as a value where μ₀M is under 0.2 T.", "The dipolar part is summed over the spin density of the run without spin–orbit coupling. It leaves out each atom's field on itself, taking an atom to be all the points that lie nearest to it. With touching spheres as the atoms, it would be +0.005 meV per magnetic atom, in place of +0.008.", "In its projected form, r²SCAN sees the spin density only along the direction that is being tested, so a tilt of the spins away from that direction has no exchange field. Symmetry lets the spins cant when they lie along some of these directions. The projected form leaves out the energy of that canting, which can exceed the whole anisotropy, and reverse its sign.", "The finest k-mesh has 3,456 points. The directions' energies are summed on it by tetrahedra, which have no smearing but converge more slowly with the k-mesh. The density, the spin and orbital moments and the elements' shares have a Gaussian smearing of 0.1 eV. The PAW data and the cutoff, of 561 eV, are the defaults of the DFT code.", "The remaining notes are on the crystal's structure and ground state.", "The magnetic order is undecided, since the lowest states are too close to rank with confidence."]}, "run_times": {"this_property": ["r²SCAN single point (8 atoms, 432 k-points, spin-polarised): 26 s on 4 vCPUs (Intel Xeon).", "NumPy and SciPy, dipolar sum over the spin density: 4 s on 4 vCPUs (Intel Xeon).", "r²SCAN single point with force-theorem magnetic anisotropy, continued from the converged state (8 atoms, 432 k-points, 3,456-point k-mesh for the non-self-consistent bands, spin-polarised): 3.2 min on 4 vCPUs (Intel Xeon).", "Together these used 15 vCPU-minutes."]}}